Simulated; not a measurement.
{"formula": "SrMg14MnO16", "space_group": "Pmmm", "property": "refractive index and optical absorption", "method": {"name": "r²SCAN+U by independent particles, moved to HSE06's gap, without excitons, local fields, phonons or spin–orbit coupling", "program": "dft", "known_error": "We have no test on magnets, and in our tests on 54 other crystals with direct gaps over 1.2 eV, it missed the refractive index measured below the gap by 3% on average."}, "notes": ["In a magnet one shift for all transitions is crude, and those within an ion's own shell, which colour many such crystals, are missing.", "The onsets share the error of HSE06's gap. In our tests on eight chalcogenides of divalent manganese, HSE06 missed the measured gap by 0.3 eV on average, and was about 1 eV too narrow in the one oxide.", "The remaining notes are on the crystal's structure and ground state.", "In our tests on oxides of divalent Mn or Ni, the gap in r²SCAN with a U was mostly too narrow, by up to 1.8 eV.", "r²SCAN+U can choose the wrong magnetic order, or give one to a crystal that really has none."], "values": {"refractive_index_at_long_wavelengths": 1.75, "electronic_permittivity": 3.05, "refractive_index_at_589_nm": 1.77, "refractive_index_at_589_nm_by_polarisation": {"along a": 1.78, "along b": 1.76, "along c": 1.76}, "birefringence_at_long_wavelengths": 0.019, "birefringence_at_589_nm": 0.022, "abbe_number": 51, "onset_of_direct_absorption_at_1_per_μm_eV": 4.96, "onset_above_band_gap_eV": 1.94, "onset_of_direct_absorption_at_10_per_μm_eV": 5.98, "direct_absorption_at_589_nm_per_μm": 0, "efficiency_of_an_ideal_solar_cell_0.5_μm_thick_by_direct_absorption_percent": 0.2}, "structure": {"cell": {"a": 4.357, "b": 8.599, "c": 8.591}, "sites": [["Sr", "1a", 0, 0, 0], ["Mg", "1c", 0, 0, 0.5], ["Mg", "1g", 0, 0.5, 0.5], ["Mg", "2o", 0.5, 0.2583, 0], ["Mg", "2p", 0.5, 0.2513, 0.5], ["Mg", "2s", 0.5, 0, 0.2598], ["Mg", "2t", 0.5, 0.5, 0.2534], ["Mg", "4u", 0, 0.255, 0.2573], ["Mn", "1e", 0, 0.5, 0], ["O", "1b", 0.5, 0, 0], ["O", "1d", 0.5, 0, 0.5], ["O", "1f", 0.5, 0.5, 0], ["O", "1h", 0.5, 0.5, 0.5], ["O", "2m", 0, 0.2662, 0], ["O", "2n", 0, 0.2531, 0.5], ["O", "2q", 0, 0, 0.2722], ["O", "2r", 0, 0.5, 0.2625], ["O", "4v", 0.5, 0.2505, 0.2501]], "relaxed_in": "r²SCAN+U (U = 1.7 eV on Mn)", "starting_structure": "a calculated one from the Materials Project"}, "ground_state": {"method": "r²SCAN+U", "program": "dft", "energy_above_hull_meV_per_atom": 111, "magnetic_order": "antiferromagnetic"}, "notes_on_the_results": {"notes": ["Every transition is moved up by 0.78 eV, which makes the least direct gap 3.12 eV, as in HSE06. The band gap in HSE06 is 3.02 eV, and without phonons nothing is absorbed between the two. The calculated cell, of 64 atoms, is nearly 32 copies of a smaller one, whose bands it folds together, so the least direct gap here may be an indirect gap of that smaller cell.", "The transition across r²SCAN+U's least direct gap is forbidden or nearly so: its Kane energy 2|p|²/m is under 0.01 eV. The first transition at that point whose mean Kane energy is 1 eV or more lies 2.72 eV higher.", "Direct absorption that is under 1 per μm, but can still matter in a thick piece, begins at the least direct gap of 3.12 eV.", "Some polarisation reaches 1 per μm at 4.93 eV, and at 5.81 eV all of them do, a spread of 0.89 eV. By axis, it is first reached at 4.93 eV along a, 4.95 eV along b and 5.66 eV along c. In between, the strongest absorption falls back to 1.0 per μm, at 5.07 eV.", "Sunlight (AM1.5G) offers 1.8 mA/cm² above the band gap of 3.02 eV, of which a film 500 nm thick on a mirror, with no reflection at its front, absorbs 0.1 by direct transitions. With only the radiative loss of a perfect absorber with that gap, a film's efficiency would be 0.2%."]}, "run_times": {"this_property": ["HSE06 single point (64 atoms, 2×2×2 k-mesh, spin-polarised): 56 s on 16 vCPUs (AMD EPYC).", "r²SCAN+U single point with independent-particle optics (64 atoms, 81 k-points, 436 bands, k·p interpolation between the k-points, spin-polarised): 3.7 min on 16 vCPUs (AMD EPYC).", "r²SCAN+U single point with independent-particle optics (64 atoms, 81 k-points, 1 k-point for the optics, 103 empty bands, spin-polarised): 73 s on 16 vCPUs (AMD EPYC).", "Together these used 94 vCPU-minutes."]}}